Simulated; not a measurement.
{"formula": "Ra2LaMoO6", "space_group": "C2/m", "property": "band gap", "method": {"name": "HSE06, without phonons or spin–orbit coupling", "program": "dft", "known_error": "In our one test on a magnet of a 4d or 5d metal HSE06's gap was about 2 eV wider than the measured one, and in 44 magnetic insulators of 3d metals it missed by 0.7 eV on average."}, "notes": ["Whether the gap is direct is judged in the zone of the magnetic cell, which is twice as large as the crystal's primitive cell and folds its bands.", "Spin–orbit coupling, which is left out, may change this gap.", "An atomic sphere holds only a third to three quarters of a 4d or 5d ion's spin.", "The remaining notes are on the crystal's structure and ground state.", "Nearly all the compounds of Ra from which the hull is built are copies of like elements' compounds, so a missing competing phase is likelier than usual.", "The gap in r²SCAN+U may be too narrow, but a U on Mo or W can also open a gap in a crystal that is really a metal.", "r²SCAN+U can choose the wrong magnetic order, or give one to a crystal that really has none.", "A U can give moments to a compound with one d electron that really has none, as it does the metal SrVO₃, and VO₂, whose ions really pair."], "caution": "Some of these results are doubtful; see the notes after them.", "structure": {"cell": {"a": 8.609, "b": 8.79, "c": 6.129, "beta": 134.53}, "sites": [["Ra", "4g", 0, 0.2512, 0], ["La", "2c", 0, 0, 0.5], ["Mo", "2d", 0, 0.5, 0.5], ["O", "4h", 0, 0.2693, 0.5], ["O", "4i", 0.2537, 0, 0.4489], ["O", "4i", 0.2955, 0, 0.0392]], "relaxed_in": "r²SCAN+U (U = 2.7 eV on Mo)", "starting_structure": "a guess, made by putting other elements into another crystal's structure, with its cell estimated from like compounds, by learned potentials and a fit to DFT's volumes"}, "values": {"band_gap_eV": 1.24, "gap_type": "indirect", "least_direct_gap_eV": 1.29, "band_gap_with_spin_orbit_eV": null, "sizes_of_the_largest_moments_within_atomic_spheres_μB": {"Mo": 0.5}}, "ground_state": {"method": "r²SCAN+U", "program": "dft", "energy_above_hull_meV_per_atom": 0, "band_gap_eV": 0.96, "band_gap_with_spin_orbit_eV": 0.96, "magnetic_order": "antiferromagnetic"}, "notes_on_the_results": {"notes": ["HSE06 can hold up moments and open a false gap in a compound of a 4d or 5d metal that is really a metal, as many ruthenates and molybdates are.", "HSE06 with spin–orbit coupling isn't set up here for magnets. The change that the coupling makes in r²SCAN+U would leave a gap of 1.24 eV, but what it does to this partly filled shell there needn't hold in HSE06.", "The remaining notes are on the crystal's structure and ground state.", "The crystal's relaxation began in space group P-1 with 10 atoms in the primitive cell, and ended within 0.03 Å of the higher symmetry of space group C2/m."]}, "run_times": {"this_property": ["HSE06 single point with band energies, 2 runs (20 atoms, 18 k-points, bands at 7 k-points, spin-polarised): 55 to 59 s each on 32 vCPUs (Intel Xeon).", "PBEsol+U single point, 2 runs (20 atoms, 8 k-points, spin-polarised): 17 to 20 s each on 4 vCPUs (Intel Xeon).", "PBEsol+U search for the lowest filling of the orbitals (20 atoms, 8 k-points, spin-polarised, light settings): 2.5 min on 4 vCPUs (Intel Xeon).", "Together these used 73 vCPU-minutes."]}}